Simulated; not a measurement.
{"formula": "Mn4O7", "space_group": "P-1", "property": "magnetic ordering temperature, exchange couplings and magnons", "method": {"name": "r²SCAN+U (U = 1.7 eV on Mn) fit to collinear orders' energies, with a classical Monte Carlo", "program": "The DFT code and UppASD 6.0.2", "known_error": "On oxides and fluorides with a U it was mostly too low, and came within a quarter of the measured ordering temperature for 7 of 9 in our first test but only 1 of 11 in a second, where it gave 0.1 to 2 times the measured one, and it was far too high for a ferromagnetic iodide."}, "notes": ["These values belong to the calculated collinear order, which may well not be the real one, and another order would have others.", "The couplings are from the energies of collinear orders, with the relaxed crystal held. 39 runs were made, in cells of up to 44 atoms. The k-meshes have 90 to 175 points.", "The Curie–Weiss temperature is much rougher than an ordering temperature, and can have the wrong sign where couplings compete.", "A coupling's neighbours are the number of such pairs that an atom of its first site has, on average.", "With a U the couplings and magnons may still be too strong. Classical spins order too low, which can hide that in the temperature.", "An element's sites are numbered as they come in the structure.", "The remaining notes are on the crystal's structure and ground state.", "In our tests on oxides, the gap in r²SCAN with a U missed measured ones by 0.5 eV on average, and was about as often too wide as too narrow.", "r²SCAN+U can choose the wrong magnetic order, or give one to a crystal that really has none."], "caution": "The crystal's structure or ground state is in some doubt; see the notes after the results.", "values": {"curie_temperature_K": 115, "mean_field_temperature_K": 242, "curie_weiss_temperature_K": 202, "model_keeps_the_order": true, "magnon_bandwidth_meV": 69, "spin_wave_stiffness_meV_Å2": 25, "exchange_stiffness_pJ_per_m": 1.3, "mean_spins_with_what_they_induce_μB": {"Mn1": 3.0, "Mn2": 4.0, "Mn3": 3.0, "Mn4": 4.0}, "chief_couplings": [{"pair": "Mn4–Mn4", "distance_Å": 2.88, "neighbours": 1, "J_meV": 16.8}, {"pair": "Mn1–Mn3", "distance_Å": 2.9, "neighbours": 1, "J_meV": 4.4}, {"pair": "Mn1–Mn3", "distance_Å": 2.97, "neighbours": 1, "J_meV": 3.2}, {"pair": "Mn1–Mn1", "distance_Å": 3.02, "neighbours": 1, "J_meV": 8.1}, {"pair": "Mn1–Mn2", "distance_Å": 3.32, "neighbours": 1, "J_meV": 6.3}, {"pair": "Mn1–Mn2", "distance_Å": 3.59, "neighbours": 1, "J_meV": -4.4}, {"pair": "Mn3–Mn4", "distance_Å": 3.36, "neighbours": 1, "J_meV": 14.8}, {"pair": "Mn3–Mn4", "distance_Å": 3.61, "neighbours": 1, "J_meV": 26.6}, {"pair": "Mn2–Mn3", "distance_Å": 3.37, "neighbours": 1, "J_meV": 4.9}, {"pair": "Mn2–Mn3", "distance_Å": 3.7, "neighbours": 1, "J_meV": 6.9}, {"pair": "Mn2–Mn3", "distance_Å": 3.86, "neighbours": 1, "J_meV": 14.0}, {"pair": "Mn1–Mn4", "distance_Å": 3.59, "neighbours": 1, "J_meV": 6.9}, {"pair": "Mn1–Mn4", "distance_Å": 3.86, "neighbours": 1, "J_meV": 12.8}]}, "structure": {"cell": {"a": 5.331, "b": 6.894, "c": 7.22, "alpha": 61.42, "beta": 72.04, "gamma": 75.95}, "sites": [["Mn", "2i", 0.1606, 0.0947, 0.2698], ["Mn", "2i", 0.1999, 0.0922, 0.7653], ["Mn", "2i", 0.2818, 0.6308, 0.5871], ["Mn", "2i", 0.2904, 0.6316, 0.0852], ["O", "2i", 0.0052, 0.1694, 0.0324], ["O", "2i", 0.0805, 0.378, 0.2658], ["O", "2i", 0.1572, 0.7898, 0.3078], ["O", "2i", 0.2193, 0.9335, 0.5579], ["O", "2i", 0.3588, 0.3517, 0.5786], ["O", "2i", 0.3959, 0.5304, 0.8415], ["O", "2i", 0.4884, 0.8945, 0.8737]], "relaxed_in": "r²SCAN+U (U = 1.7 eV on Mn)", "starting_structure": "a calculated one from the Open Quantum Materials Database"}, "ground_state": {"method": "r²SCAN+U", "program": "dft", "energy_above_hull_meV_per_atom": 36, "magnetic_order": "ferromagnetic", "kind_of_order_is_decided_in_this_method": false}, "notes_on_the_results": {"notes": ["They are fitted to E = −Σ J e·e over pairs of unit vectors, so a positive J favours parallel spins. There are 24 couplings, out to 3.9 Å, which take in those of longer bonds. Of the couplings, 11 are too small to tell from none, and taken as none. The fit misses the energies by 2.2 meV per spin, where those energies span 46 meV per spin. So large a misfit could hide weak couplings that matter, so the results are rough. In this method it is a metal, whose couplings can reach much further than these cells show, so the fit is rougher than an insulator's.", "All of one atom's couplings add up to: Mn1 +37.3, Mn2 +27.6, Mn3 +74.7, Mn4 +77.8 meV.", "In the model this order is stable against every small turn, so no spiral, canting or other order lies lower.", "The magnons are from linear spin-wave theory without anisotropy. Their stiffness is the geometric mean of three principal values that run from 9.4 to 67 meV Å². The higher magnons would be broadened by the electrons' spin flips.", "With the same couplings, quantum spins that all had one S would have mean-field and Curie–Weiss temperatures (S + 1)/S times as large as these classical ones. But the model's moments differ in size, and if the real spins do too, no such factor holds.", "The remaining notes are on the crystal's structure and ground state.", "Started from a learned potential's guess instead, DFT relaxes the crystal into another form, with space group P-1 and 10.13 Å³ per atom, which is 16 meV per atom lower.", "Another structure of this formula, one built by analogy with a form of V₄O₇, in space group P-1 too, with much the same sites, lies 14 meV per atom below the crystal."]}, "run_times": {"this_property": ["r²SCAN+U single point, 39 runs (spin-polarised): from 25 s (22 atoms, 175 k-points) to 79 s (44 atoms, 90 k-points) on 16 vCPUs (AMD EPYC), summing to 32 min.", "UppASD, classical Heisenberg Monte Carlo temperature scan with the model's ground state and spin waves (8 spins and 24 couplings per cell, supercells of some thousands of spins): 20 s on 16 vCPUs (AMD EPYC).", "Together these used 8.5 vCPU-hours."]}}